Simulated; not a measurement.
{"material": "amorphous La₂O₃", "defect": "Ir in place of La", "method": "These results are calculated by density functional theory, in the hybrid HSE06 unless a key names another functional. The film is modelled by 6 periodic cells, with no surface, which were chosen from 9 for a low energy and a wide gap. First the learned potential PET-MAD-S 1.6 quenched them from the melt at about 400 K/ps, with springs to keep hot anions from pairing. r²SCAN then aged each by keeping whichever of over 100 local disturbances lowered it, and r²SCAN+rVV10 relaxed it to zero stress. Plain r²SCAN then relaxed its atoms once more. Each site is a random La atom of a cell. The film only relaxes about the defect, and isn't melted or annealed with it, so an impurity that was there during growth may be bonded otherwise. Our plane-wave PAW DFT code relaxed each charge at fixed volume and spin, first in r²SCAN (500 eV) from distorted starts and from the neighbouring charges' structures, and then in HSE06 (450 eV) from the best of those, at Γ. Spin–orbit coupling and zero-point motion are left out. Charged cells have Kumagai and Oba's correction, and vertical levels that of Gake et al., both in our own code, with the film's dielectric constants from perturbation theory in r²SCAN, at Γ in one to three of its cells.", "known_error": "In our tests, mostly on vacancies, H and main-group guests in oxides and nitrides, a site's thermodynamic level in HSE06 moved by 0.05 eV in VASP at the same structures (root mean square), by 0.2 in a cell four times as large, and by 0.2 with 60% more starts, which moved a mean of six sites by 0.1. Most hardly moved, and a few by 1 eV or more. Those starts moved HSE06's vertical levels by 0.4 eV, and formation energies in both HSE06 and r²SCAN by 0.2, apart from two sites in Si₃N₄. Where we compared them, HSE06's gaps of such cells lay from about 1.5 eV under measured ones (SiO₂ and AlN) to about 1 over (Nb₂O₅), so whether a level near an edge is in a real film's gap isn't settled.", "check_against_measurements": "In HSE06, eleven vertical levels in amorphous oxides were 0.9 eV from measured absorption, photoemission and detrapping energies (root mean square), which misses our bar of 0.6, though an absorption also has the attraction that these leave out. The error in a change was 1.2 eV, against 2.1 for predicting none. HSE06's thermodynamic levels in two silicate glasses failed against redox potentials in melts: under 80% of pairs were in order, and changes were worse than predicting none. A melt compensates each charge and these cells don't, and the errors follow the defect's charge, by about 1 eV for each unit.", "definitions": "A level is the Fermi level at which two relaxed charges are equal in energy, whatever barrier lies between them. A vertical level keeps the atoms of its first charge, and has no attraction between electron and hole. Each method's edges are its own highest filled and lowest empty levels of the same cell with nothing added. They can be tail states, and they and the film's own traps can lie on the miscoordinated atoms that a fast quench leaves. U is the level at which a charge gains an electron less that at which it loses one. It is given only at sites where every carrier is on or beside the defect, and the spin on the Ir changes in both steps with no bond between anions made or broken, so its mean needn't be the difference of the mean levels. A carrier counts as spread if under about half of it lies in a sphere of 15 atoms' volume. So small a cell can't hold a shallow, hydrogen-like state. A state with no unpaired electron is spin-restricted. Each method has its own state of each charge, which is the lowest that it found, except that one with a spread carrier has to be 0.7 eV lower to count, and one with a carrier trapped elsewhere 0.5 eV. Charges that weren't tried can be lower, as the film itself can trap further carriers. A bond is any contact within 0.45 Å of the covalent radii's sum that no third atom bridges at over 80°. Formation energies have the Fermi level at the method's own valence edge, and exchange atoms with fcc Ir and double hcp La. They leave out what the glass itself gained, where undoing the defect shows a gain. If the Ir held all the change, its formal valence would be the charge plus 3. An atom's spin or share is that in its Voronoi cell.", "charges_tried": ["+2", "+1", "0", "−1", "−2"], "site": "5 of 6", "place_angstrom": [1.01, 11.6, 9.94], "bonds_of_the_La_that_was_there_in_r2scan": "O at 2.30, O at 2.33, O at 2.37, O at 2.45, O at 2.59, O at 2.96, O at 2.98 Å", "the_host_cells_atoms_by_number_of_bonds_in_r2scan": {"La": {"5": 8, "6": 17, "7": 15, "8": 2}, "O": {"3": 3, "4": 47, "5": 12, "6": 1}}, "structure_before_relaxing_made_from_the_r2scan_host": {"lattice_angstrom": [[12.421, 0.421, 0.186], [0.425, 12.312, 0.241], [0.185, 0.238, 12.143]], "positions_angstrom": {"La1": [4.16, 7.69, 5.84], "La2": [9.65, 11.9, 9.86], "La3": [10.95, 7.91, 4.19], "La4": [7.41, 8.99, 4.88], "La5": [1.46, 9.87, 4.12], "La6": [0.98, 8.54, 7.6], "La7": [1.62, 6.64, 2.17], "La8": [3.49, 9.17, 10.96], "La9": [10.35, 8.55, 9.67], "La10": [2.48, 11.75, 0.96], "La11": [3.89, 10.97, 7.68], "La12": [0.43, 1.17, 6.45], "La13": [2.88, 1.97, 9.9], "La14": [11.09, 0.85, 3.43], "La15": [5.96, 11.67, 10.76], "La16": [8.38, 11.49, 2.75], "La17": [4.83, 6.02, 12.04], "La18": [8.47, 5.75, 6.68], "La19": [6.52, 2.39, 9.13], "La20": [6.88, 8.6, 8.55], "La21": [10.77, 6.17, 0.32], "La22": [4.8, 8.68, 2.32], "La23": [4.47, 5.54, 8.35], "La24": [11.04, 4.44, 4.1], "La25": [4.81, 12.5, 3.65], "La26": [1.34, 4.95, 6.2], "La27": [11.62, 10.38, 1.04], "La28": [1.58, 5.58, 10.2], "La29": [7.2, 2.44, 3.92], "La30": [7.65, 8.65, 12.23], "La31": [7.83, 6.08, 2.73], "La32": [10.48, 10.85, 6.29], "La33": [9.29, 2.31, 6.63], "La34": [1.57, 3.12, 1.08], "La35": [8.09, 5.39, 10.48], "La36": [11.13, 4.41, 8.86], "La37": [4.08, 2.4, 6.28], "La38": [5.24, 2.47, 0.69], "La39": [7.07, 12.0, 6.69], "La40": [11.02, 2.14, 12.18], "La41": [4.62, 4.96, 3.65], "O42": [3.0, 7.71, 3.79], "O43": [6.21, 4.19, 10.94], "O44": [0.93, 1.55, 11.61], "O45": [8.65, 6.51, 12.48], "O46": [6.22, 6.57, 7.38], "O47": [10.91, 5.13, 6.61], "O48": [0.17, 11.58, 5.33], "O49": [8.94, 6.93, 8.77], "O50": [10.26, 6.12, 2.58], "O51": [5.58, 9.43, 6.55], "O52": [8.47, 3.92, 8.38], "O53": [4.4, 3.28, 8.46], "O54": [2.92, 3.92, 11.28], "O55": [3.86, 4.99, 5.91], "O56": [12.84, 6.0, 4.26], "O57": [6.54, 7.21, 10.6], "O58": [2.16, 9.82, 9.03], "O59": [6.74, 2.1, 6.32], "O60": [6.37, 0.97, 2.03], "O61": [1.81, 2.81, 5.64], "O62": [5.86, 7.16, 4.21], "O63": [1.36, 10.24, 11.85], "O64": [5.23, 9.75, 0.22], "O65": [5.13, 9.86, 9.39], "O66": [8.86, 0.67, 4.42], "O67": [4.46, 12.48, 5.9], "O68": [12.52, 8.84, 2.68], "O69": [11.47, 10.37, 8.65], "O70": [3.43, 11.86, 10.85], "O71": [0.65, 5.27, 0.39], "O72": [5.96, 6.87, 1.39], "O73": [3.56, 6.82, 10.21], "O74": [2.58, 9.47, 6.21], "O75": [9.76, 10.01, 4.17], "O76": [1.96, 0.55, 8.1], "O77": [4.83, 2.62, 4.08], "O78": [1.05, 4.01, 8.54], "O79": [11.15, 2.11, 8.19], "O80": [6.52, 4.14, 2.39], "O81": [6.75, 11.35, 4.43], "O82": [8.04, 13.15, 10.68], "O83": [10.39, 4.28, 11.19], "O84": [0.61, 11.32, 2.32], "O85": [4.95, 1.61, 10.93], "O86": [12.11, 9.07, 5.85], "O87": [11.63, 2.87, 2.13], "O88": [8.2, 9.97, 10.22], "O89": [8.64, 4.17, 4.69], "O90": [7.45, 9.22, 2.36], "O91": [10.29, 12.47, 1.75], "O92": [10.29, 8.6, -0.15], "O93": [3.28, 4.7, 1.86], "O94": [2.38, 6.64, 7.57], "O95": [11.16, 2.42, 5.19], "O96": [3.21, 1.4, 1.52], "O97": [11.44, 12.35, 11.29], "O98": [5.79, 12.6, 8.54], "O99": [9.22, 12.53, 7.67], "O100": [3.27, 7.61, 0.82], "O101": [3.46, 10.71, 2.91], "O102": [8.82, 7.14, 4.86], "O103": [11.84, 6.82, 9.96], "O104": [8.43, 9.8, 6.94], "Ir105": [1.01, 11.6, 9.94]}}, "gap_in_hse06_ev": 4.7, "gap_in_r2scan_ev": 3.69, "levels": [{"charges": "+2/+1", "above_valence_edge_in_hse06_ev": 1.68, "below_conduction_edge_in_hse06_ev": 3.02, "above_valence_edge_in_r2scan_ev": 1.16}, {"charges": "+1/0", "above_valence_edge_in_hse06_ev": 2.36, "below_conduction_edge_in_hse06_ev": 2.34, "above_valence_edge_in_r2scan_ev": 1.75}, {"charges": "0/−1", "above_valence_edge_in_hse06_ev": 2.61, "below_conduction_edge_in_hse06_ev": 2.09, "above_valence_edge_in_r2scan_ev": 1.75}, {"charges": "−1/−2", "above_valence_edge_in_hse06_ev": 3.73, "below_conduction_edge_in_hse06_ev": 0.97, "above_valence_edge_in_r2scan_ev": 2.98}], "vertical_levels": [{"from_charge": "+2", "to_charge": "+1", "above_valence_edge_in_hse06_ev": 2.66, "below_conduction_edge_in_hse06_ev": 2.04}, {"from_charge": "+1", "to_charge": "+2", "above_valence_edge_in_hse06_ev": 0.78, "below_conduction_edge_in_hse06_ev": 3.91}, {"from_charge": "+1", "to_charge": "0", "above_valence_edge_in_hse06_ev": 3.35, "below_conduction_edge_in_hse06_ev": 1.35}, {"from_charge": "0", "to_charge": "+1", "above_valence_edge_in_hse06_ev": 1.39, "below_conduction_edge_in_hse06_ev": 3.31}, {"from_charge": "−1", "to_charge": "0", "above_valence_edge_in_hse06_ev": 1.23, "below_conduction_edge_in_hse06_ev": 3.46}, {"from_charge": "−1", "to_charge": "−2", "above_valence_edge_in_hse06_ev": 3.74, "below_conduction_edge_in_hse06_ev": 0.95}, {"from_charge": "−2", "to_charge": "−1", "above_valence_edge_in_hse06_ev": 1.31, "below_conduction_edge_in_hse06_ev": 3.39}], "u_by_charge_in_hse06_ev": {"+1": 0.68, "0": 0.25, "−1": 1.12}, "states_in_hse06": [{"charge": "+2", "unpaired_electrons": 2, "carriers": "on or beside the defect", "lowest_of_the_charges_tried_at_fermi_levels": "below 1.68 eV", "formation_energy_in_r2scan_ev": 5.04, "correction_included_in_hse06_ev": 0.12, "bonds_of_the_added_Ir": "O at 1.89, O at 1.91, O at 1.95, O at 1.98, O at 2.02, O at 2.14 Å", "atoms_with_most_spin": [{"atom": "Ir105", "spin": 1.17}, {"atom": "O97", "spin": 0.31, "from_the_added_atom_angstrom": 1.9, "bonds": "Ir at 1.89, La at 2.40, La at 2.71, La at 2.79 Å"}, {"atom": "O70", "spin": 0.21, "from_the_added_atom_angstrom": 1.9, "bonds": "Ir at 1.91, La at 2.55, La at 2.63, La at 2.72, La at 2.72, La at 2.99 Å"}], "other_minima": [{"uncorrected_energy_over_this_in_hse06_ev": 0.34, "unpaired_electrons": 0}, {"uncorrected_energy_over_this_in_hse06_ev": 1.06, "unpaired_electrons": 4}], "unpaired_electrons_tried_in_either_method": [0, 2, 4], "starts": {"HSE06": 3, "r²SCAN": 11}, "largest_force_ev_per_angstrom": 0.013, "relaxed_positions_of_atoms_that_moved_over_0.15_angstrom": {"La2": [10.15, 12.3, 9.45], "La6": [0.9, 8.67, 7.62], "La10": [2.76, 11.66, 1.04], "La12": [0.29, 1.09, 6.57], "La14": [11.21, 0.85, 3.34], "La15": [6.16, 11.6, 10.68], "La16": [8.46, 11.58, 2.63], "La27": [11.78, 10.34, 0.97], "La32": [10.45, 10.75, 6.16], "La33": [9.22, 2.44, 6.54], "La40": [11.26, 2.08, 12.06], "O44": [1.11, 1.09, 11.37], "O54": [2.77, 3.77, 11.28], "O58": [1.87, 10.1, 9.24], "O61": [1.79, 2.7, 6.0], "O63": [1.61, 10.32, 11.87], "O64": [4.83, 10.05, 0.26], "O66": [8.95, 0.84, 3.94], "O69": [11.18, 10.24, 8.44], "O70": [3.45, 11.78, 10.61], "O74": [2.54, 9.55, 6.34], "O76": [1.49, 0.45, 8.51], "O78": [0.91, 4.09, 8.57], "O79": [10.85, 2.06, 8.26], "O81": [6.88, 11.5, 4.5], "O82": [8.2, 13.02, 10.26], "O83": [10.48, 4.16, 11.19], "O84": [0.77, 11.28, 2.3], "O85": [5.03, 1.49, 10.97], "O87": [11.81, 2.74, 1.92], "O88": [8.13, 9.83, 10.25], "O90": [7.31, 9.44, 2.27], "O91": [10.51, 12.36, 1.41], "O97": [12.11, 12.16, 10.83], "O98": [5.64, 12.64, 8.57], "O99": [9.36, 12.52, 7.33], "O101": [3.55, 10.72, 3.06], "O104": [8.32, 9.82, 6.83], "Ir105": [1.56, 11.67, 10.36]}}, {"charge": "+1", "unpaired_electrons": 1, "carriers": "on or beside the defect", "lowest_of_the_charges_tried_at_fermi_levels": "above 1.68 eV and below 2.36 eV", "formation_energy_in_r2scan_ev": 6.2, "correction_included_in_hse06_ev": -0.01, "bonds_of_the_added_Ir": "O at 1.99, O at 2.00, O at 2.00, O at 2.02, O at 2.05, O at 2.21 Å", "atoms_with_most_spin": [{"atom": "Ir105", "spin": 0.65}, {"atom": "O97", "spin": 0.13, "from_the_added_atom_angstrom": 2.0, "bonds": "Ir at 2.00, La at 2.36, La at 2.60, La at 2.65 Å"}], "other_minima": [{"uncorrected_energy_over_this_in_hse06_ev": 0.79, "unpaired_electrons": 3}], "unpaired_electrons_tried_in_either_method": [1, 3, 5], "starts": {"HSE06": 2, "r²SCAN": 13}, "largest_force_ev_per_angstrom": 0.027, "relaxed_positions_of_atoms_that_moved_over_0.15_angstrom": {"La2": [10.24, 12.31, 9.46], "La6": [0.92, 8.7, 7.65], "La9": [10.22, 8.62, 9.76], "La10": [2.66, 11.72, 1.06], "La12": [0.33, 1.1, 6.59], "La13": [3.02, 1.91, 9.92], "La15": [6.19, 11.59, 10.64], "La27": [11.78, 10.36, 0.92], "La32": [10.46, 10.75, 6.18], "La36": [11.02, 4.52, 8.88], "La40": [11.26, 2.07, 12.07], "O44": [1.14, 1.2, 11.44], "O58": [1.93, 10.13, 9.22], "O61": [1.79, 2.72, 5.98], "O63": [1.63, 10.33, 11.9], "O66": [8.95, 0.83, 3.98], "O67": [4.32, 12.51, 5.95], "O69": [11.2, 10.25, 8.45], "O70": [3.57, 11.77, 10.75], "O76": [1.61, 0.47, 8.49], "O78": [0.88, 4.12, 8.54], "O79": [10.89, 2.06, 8.26], "O81": [6.88, 11.51, 4.52], "O82": [8.23, 12.99, 10.21], "O85": [5.12, 1.5, 10.98], "O87": [11.81, 2.76, 1.96], "O88": [8.12, 9.8, 10.23], "O90": [7.32, 9.36, 2.34], "O91": [10.49, 12.38, 1.46], "O97": [12.07, 12.19, 10.95], "O98": [5.62, 12.68, 8.55], "O99": [9.39, 12.52, 7.33], "Ir105": [1.61, 11.72, 10.39]}}, {"charge": "0", "unpaired_electrons": 0, "carriers": "on or beside the defect", "lowest_of_the_charges_tried_at_fermi_levels": "above 2.36 eV and below 2.61 eV", "formation_energy_in_r2scan_ev": 7.94, "bonds_of_the_added_Ir": "O at 2.03, O at 2.05, O at 2.07, O at 2.13, O at 2.15, O at 2.25 Å", "other_minima": [{"uncorrected_energy_over_this_in_hse06_ev": 0.25, "unpaired_electrons": 2}], "unpaired_electrons_tried_in_either_method": [0, 2, 4], "starts": {"HSE06": 2, "r²SCAN": 15}, "largest_force_ev_per_angstrom": 0.019, "relaxed_positions_of_atoms_that_moved_over_0.15_angstrom": {"La2": [10.25, 12.3, 9.48], "La6": [0.94, 8.72, 7.67], "La9": [10.23, 8.61, 9.76], "La10": [2.67, 11.71, 1.03], "La11": [3.8, 11.08, 7.82], "La12": [0.34, 1.11, 6.63], "La13": [3.01, 1.88, 9.93], "La15": [6.18, 11.59, 10.65], "La27": [11.78, 10.39, 0.9], "La36": [11.02, 4.51, 8.88], "La40": [11.27, 2.03, 12.06], "O44": [1.17, 1.24, 11.52], "O58": [1.94, 10.09, 9.25], "O61": [1.78, 2.74, 5.95], "O63": [1.63, 10.31, 11.94], "O66": [8.95, 0.83, 4.01], "O67": [4.33, 12.51, 5.96], "O69": [11.2, 10.23, 8.45], "O70": [3.65, 11.76, 10.7], "O74": [2.55, 9.57, 6.33], "O76": [1.69, 0.52, 8.44], "O78": [0.88, 4.13, 8.53], "O79": [10.89, 2.08, 8.26], "O81": [6.88, 11.5, 4.51], "O82": [8.23, 12.99, 10.22], "O84": [0.76, 11.33, 2.33], "O85": [5.14, 1.5, 10.99], "O87": [11.81, 2.78, 2.01], "O88": [8.13, 9.78, 10.23], "O90": [7.33, 9.35, 2.34], "O91": [10.48, 12.39, 1.52], "O97": [11.94, 12.24, 11.03], "O98": [5.65, 12.68, 8.55], "O99": [9.38, 12.51, 7.32], "O103": [11.74, 6.78, 10.07], "Ir105": [1.64, 11.73, 10.44]}}, {"charge": "−1", "unpaired_electrons": 1, "carriers": "on or beside the defect", "lowest_of_the_charges_tried_at_fermi_levels": "above 2.61 eV and below 3.73 eV", "formation_energy_in_r2scan_ev": 9.69, "correction_included_in_hse06_ev": 0.09, "bonds_of_the_added_Ir": "O at 1.97, O at 1.97, O at 2.03, O at 2.21 Å", "atoms_with_most_spin": [{"atom": "Ir105", "spin": 0.72}, {"atom": "O97", "spin": 0.14, "from_the_added_atom_angstrom": 2.0, "bonds": "Ir at 1.97, La at 2.35, La at 2.53, La at 2.61 Å"}, {"atom": "O58", "spin": 0.11, "from_the_added_atom_angstrom": 2.0, "bonds": "Ir at 1.97, La at 2.28, La at 2.43, La at 2.63 Å"}], "other_minima": [{"uncorrected_energy_over_this_in_hse06_ev": 0.85, "unpaired_electrons": 3}], "unpaired_electrons_tried_in_either_method": [1, 3], "starts": {"HSE06": 2, "r²SCAN": 17}, "largest_force_ev_per_angstrom": 0.019, "relaxed_positions_of_atoms_that_moved_over_0.15_angstrom": {"La2": [9.72, 11.91, 9.71], "La9": [10.44, 8.54, 9.82], "La12": [0.34, 1.1, 6.63], "La21": [10.76, 6.01, 0.39], "La37": [3.88, 2.29, 6.35], "La40": [11.15, 2.04, 12.12], "O44": [1.02, 1.64, 11.75], "O58": [2.02, 9.8, 9.15], "O61": [1.65, 2.77, 5.69], "O64": [5.36, 9.67, 0.18], "O66": [8.85, 0.71, 4.21], "O67": [4.6, 12.4, 5.91], "O70": [3.68, 11.86, 10.94], "O76": [2.36, 0.86, 7.83], "O79": [11.07, 2.25, 8.23], "O82": [8.12, 13.15, 10.56], "O83": [10.43, 4.14, 11.23], "O92": [10.25, 8.46, -0.02], "O97": [11.55, 12.03, 11.19], "O99": [9.33, 12.51, 7.53], "O103": [11.77, 6.7, 10.13], "Ir105": [0.38, 10.4, 10.07]}}, {"charge": "−2", "unpaired_electrons": 2, "carriers": "on or beside the defect", "lowest_of_the_charges_tried_at_fermi_levels": "above 3.73 eV", "formation_energy_in_r2scan_ev": 12.67, "correction_included_in_hse06_ev": 0.32, "bonds_of_the_added_Ir": "O at 1.89, O at 1.90, La at 3.71 Å", "atoms_with_most_spin": [{"atom": "Ir105", "spin": 1.5}, {"atom": "O97", "spin": 0.25, "from_the_added_atom_angstrom": 1.9, "bonds": "Ir at 1.89, La at 2.44, La at 2.44, La at 2.76 Å"}, {"atom": "O58", "spin": 0.23, "from_the_added_atom_angstrom": 1.9, "bonds": "Ir at 1.90, La at 2.38, La at 2.53, La at 2.58 Å"}], "other_minima": [{"uncorrected_energy_over_this_in_hse06_ev": 0.06, "unpaired_electrons": 2}], "unpaired_electrons_tried_in_either_method": [0, 2, 4], "starts": {"HSE06": 2, "r²SCAN": 14}, "largest_force_ev_per_angstrom": 0.028, "relaxed_positions_of_atoms_that_moved_over_0.15_angstrom": {"La2": [9.78, 11.84, 9.72], "La6": [0.9, 8.7, 7.56], "La9": [10.28, 8.43, 9.78], "La12": [0.34, 1.11, 6.7], "La13": [2.87, 1.82, 9.99], "La27": [11.8, 10.31, 0.99], "La36": [11.09, 4.57, 8.88], "La37": [3.86, 2.33, 6.36], "O42": [2.93, 7.87, 3.77], "O44": [1.05, 1.72, 11.82], "O58": [1.99, 10.14, 9.11], "O61": [1.63, 2.81, 5.71], "O63": [1.72, 9.96, 12.38], "O64": [5.32, 9.64, 0.16], "O66": [8.85, 0.69, 4.26], "O67": [4.63, 12.44, 5.92], "O69": [11.07, 9.88, 8.3], "O70": [3.69, 11.87, 11.01], "O74": [2.55, 9.61, 6.26], "O76": [2.43, 0.96, 7.83], "O78": [0.98, 4.16, 8.53], "O79": [11.07, 2.36, 8.21], "O82": [8.17, 13.08, 10.51], "O86": [12.21, 9.05, 5.73], "O92": [10.39, 8.58, -0.03], "O94": [2.29, 6.8, 7.48], "O97": [11.68, 12.42, 11.12], "O99": [9.37, 12.47, 7.58], "O103": [11.81, 6.73, 10.12], "O104": [8.27, 9.84, 6.85], "Ir105": [0.64, 11.2, 9.92]}}]}